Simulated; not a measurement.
{"formula": "V4O3F9", "space_group": "P1", "property": "magnetic ground state among collinear orders", "method": {"name": "r²SCAN+U (U = 1 eV on V)", "program": "dft", "known_error": "On oxides and halides with a U in our tests, it told rightly whether a magnet has a net moment or is an antiferromagnet in 158 of 184, missed measured ordered moments by 0.3 μB on average, and gave an order to 10 of 11 that really have none. Its competing phases and elements may have used any of our builds. Put on one zero, their energies agreed within 0.13 meV per atom in nine of ten, but about one magnetic run in fifty ended in another state."}, "notes": ["The moments are spins alone, and a site's is that within a sphere whose radius is about 0.4 of its atom's shortest bond.", "A label such as V1 counts that element's sites, in the structure's order.", "In our tests on five chlorides and bromides, the gap in r²SCAN with a U was up to 1.5 eV too narrow. We have tested no fluoride, whose gap may be several eV too narrow."], "caution": "Some of these results are doubtful; see the notes after them.", "values": {"magnetic_order": "ferromagnetic", "kind_of_order_is_decided_in_this_method": false, "net_moment_μB_per_formula_unit": 5.0, "magnetisation_T": 0.29, "site_moments_μB": {"V1": 0.85, "V2": 0.87, "V3": 0.79, "V4": 0.84, "V5": 0.8, "V6": 0.85, "V7": 1.42, "V8": 1.39, "O1": -0.15, "O2": -0.15, "O3": -0.15, "O4": -0.17, "O5": -0.18, "O6": -0.19}, "list_of_orders": [{"order": "spins opposed in none of the V1–V4 pairs at 3.46 Å, none of the V1–V7 pairs at 3.50 Å, none of the V2–V8 pairs at 3.51 Å, none of the V5–V7 pairs at 3.70 Å, none of the V4–V6 pairs at 3.71 Å and all of the V2–V3 pairs at 3.72 Å", "energy_meV_per_magnetic_atom": -0.7}, {"order": "spins opposed in none of the V1–V4 pairs at 3.46 Å, none of the V1–V7 pairs at 3.50 Å, none of the V2–V8 pairs at 3.51 Å, none of the V5–V7 pairs at 3.70 Å, all of the V4–V6 pairs at 3.71 Å and all of the V2–V3 pairs at 3.72 Å", "energy_meV_per_magnetic_atom": -0.1}, {"order": "spins opposed in none of the V1–V4 pairs at 3.46 Å, none of the V1–V7 pairs at 3.50 Å, none of the V2–V8 pairs at 3.51 Å, all of the V5–V7 pairs at 3.70 Å, none of the V4–V6 pairs at 3.71 Å and all of the V2–V3 pairs at 3.72 Å", "energy_meV_per_magnetic_atom": -0.1}, {"order": "parallel spins", "energy_meV_per_magnetic_atom": 0}, {"order": "spins opposed in all of the V1–V4 pairs at 3.46 Å, all of the V1–V7 pairs at 3.50 Å, all of the V2–V8 pairs at 3.51 Å, all of the V5–V7 pairs at 3.70 Å, all of the V4–V6 pairs at 3.71 Å and all of the V2–V3 pairs at 3.72 Å", "energy_meV_per_magnetic_atom": 63}]}, "structure": {"cell": {"a": 5.123, "b": 5.282, "c": 17.053, "alpha": 88.71, "beta": 81.69, "gamma": 61.14}, "sites": [["V", "1a", 0, 0, 0], ["V", "1a", 0.01, 0.5384, 0.495], ["V", "1a", 0.2757, 0.8837, 0.6299], ["V", "1a", 0.3136, 0.3588, 0.1233], ["V", "1a", 0.5011, 0.2707, 0.7432], ["V", "1a", 0.5595, 0.7273, 0.2544], ["V", "1a", 0.77, 0.6521, 0.8756], ["V", "1a", 0.7842, 0.1328, 0.3747], ["O", "1a", 0.3091, 0.6154, 0.6867], ["O", "1a", 0.3539, 0.0924, 0.7056], ["O", "1a", 0.6739, 0.1828, 0.086], ["O", "1a", 0.7313, 0.4636, 0.3116], ["O", "1a", 0.8396, 0.8017, 0.4372], ["O", "1a", 0.8671, 0.8181, 0.9584], ["F", "1a", 0.1808, 0.2259, 0.0412], ["F", "1a", 0.1963, 0.4373, 0.8361], ["F", "1a", 0.2059, 0.9387, 0.336], ["F", "1a", 0.2205, 0.716, 0.5369], ["F", "1a", 0.2396, 0.2009, 0.5596], ["F", "1a", 0.2422, 0.7055, 0.0657], ["F", "1a", 0.3083, 0.0659, 0.1905], ["F", "1a", 0.3434, 0.5531, 0.2136], ["F", "1a", 0.3504, 0.8703, 0.9141], ["F", "1a", 0.3621, 0.3257, 0.4135], ["F", "1a", 0.6904, 0.4716, 0.7881], ["F", "1a", 0.7059, 0.6944, 0.5877], ["F", "1a", 0.7129, 0.9768, 0.2846], ["F", "1a", 0.744, 0.9584, 0.8084], ["F", "1a", 0.7986, 0.341, 0.9388], ["F", "1a", 0.8469, 0.1279, 0.6589], ["F", "1a", 0.8484, 0.2951, 0.4645], ["F", "1a", 0.8621, 0.592, 0.1622]], "relaxed_in": "r²SCAN+U (U = 1 eV on V)", "starting_structure": "a calculated one from the Materials Project"}, "ground_state": {"method": "r²SCAN+U", "program": "dft", "energy_above_hull_meV_per_atom": 3}, "notes_on_the_results": {"notes": ["By their coarse meshes of k-points, the list's energies can be several meV off.", "The magnetic order is undecided, since the lowest states are too close to rank with confidence. One of them has opposed spins and no net moment, and the values are for another. The pairs that O or F bridges at over 140° are V–O–V at 3.46 Å (153°) and 3.51 Å (155 to 160°); and V–F–V at 3.66 to 3.89 Å (143 to 156°).", "No state is clearly lower than this one, of those found from 47 collinear starts. The list's distances and energies, per V, are from rougher runs with fewer k-points, on the structure relaxed from parallel spins. With the full k-points, and relaxed only where that promised a gain, the best other state lies 0.7 meV per V lower. That is so slight that parallel spins are shown by convention. In the rougher runs, an opposed order at +0.2 meV per V has a gap in r²SCAN+U that is 0.07 eV wider than parallel spins'. The list leaves out further states, from +0.2 up.", "The electrons with a U may settle in several states, and this is the lowest that a search found in this cell."]}}